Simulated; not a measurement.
{"formula": "Sc3PdCu8", "space_group": "P3m1", "property": "relaxed structure and formation energy", "method": {"name": "r²SCAN", "program": "dft", "known_error": "On alloys and other crystals with few anions or none in our tests, it missed measured formation enthalpies by 0.05 eV per atom and volumes by 1.5% on average. Its competing phases and elements may have used any of our builds. Put on one zero, their energies agreed within 0.13 meV per atom in nine of ten, but about one magnetic run in fifty ended in another state."}, "notes": ["A learned potential took the relaxation's first steps, and DFT finished it. No distortion of lower symmetry was looked for, except any that an order of spins or orbitals brings, so the crystal may be unstable against one.", "The hull is built from a list of measured and predicted phases of these elements, in the same method. Most of those were relaxed by a learned potential and then loosely by DFT, which in a few left the potential's cell as it was.", "In our tests the cohesive energies of 22 transition metals missed by 0.4 eV per atom on average, and a compound carries its elements' errors in proportion.", "The states at the Fermi level are averaged over about 0.1 eV.", "A label such as Sc1 counts that element's sites, in the structure's order.", "The formation energy is relative to hcp Sc (ferromagnetic in r²SCAN, unlike the real metal; the moments lower that metal by about 40 meV per Sc atom), fcc Pd (ferromagnetic in r²SCAN, unlike the real metal; the moments lower that metal by about 10 meV per Pd atom) and fcc Cu.", "Our list of phases has no other structure of this formula, so none was compared."], "structure": {"cell": {"a": 4.915, "c": 8.09}, "sites": [["Sc", "1a", 0, 0, 0], ["Sc", "1a", 0, 0, 0.3955], ["Sc", "1b", "1/3", "2/3", 0.5582], ["Pd", "1b", "1/3", "2/3", 0.9095], ["Cu", "1c", "2/3", "1/3", 0.456], ["Cu", "1c", "2/3", "1/3", 0.962], ["Cu", "3d", 0.4968, 0.5032, 0.2105], ["Cu", "3d", 0.8336, 0.1664, 0.7121]], "relaxed_in": "r²SCAN", "before_relaxation": {"source": "a calculated one from the Alexandria database", "space_group": "P3m1", "cell": {"a": 4.977, "c": 8.149}, "sites": [["Sc", "1a", 0, 0, 0], ["Sc", "1a", 0, 0, 0.3953], ["Sc", "1b", "1/3", "2/3", 0.5581], ["Pd", "1b", "1/3", "2/3", 0.9096], ["Cu", "1c", "2/3", "1/3", 0.4572], ["Cu", "1c", "2/3", "1/3", 0.9622], ["Cu", "3d", 0.4967, 0.5033, 0.2114], ["Cu", "3d", 0.8341, 0.1659, 0.7118]]}}, "values": {"formation_energy_eV_per_atom": -0.299, "energy_above_hull_meV_per_atom": 22, "cohesive_energy_eV_per_atom": 4.24, "band_gap_eV": 0.0, "states_at_fermi_level_per_eV_per_atom": 0.62, "unenhanced_sommerfeld_coefficient_mJ_per_K2_per_mol_of_atoms": 1.46, "density_g_per_cm3": 7.35, "volume_Å3_per_atom": 14.1, "magnetic_order": "none", "dimensions_of_bonding": 3, "is_polar": true, "nearest_neighbours_Å": {"Cu–Cu": 2.41, "Sc–Cu": 2.73, "Pd–Cu": 2.8}, "neighbours": {"Sc1": "12 Cu (3 at 2.73, 3 at 2.85 and 6 at 2.99 Å), 3 Pd at 2.93 Å and 1 Sc at 3.20 Å", "Sc2": "12 Cu (9 at 2.88 and 3 at 2.93 Å) and 4 Sc (3 at 3.13 and 1 at 3.20 Å)", "Sc3": "12 Cu (6 at 2.75, 3 at 2.96 and 3 at 3.14 Å), 1 Pd at 2.84 Å and 3 Sc at 3.13 Å", "Pd": "12 Cu (3 at 2.80, 3 at 2.87 and 6 at 2.93 Å) and 4 Sc (1 at 2.84 and 3 at 2.93 Å)", "Cu1": "6 Cu (3 at 2.46 and 3 at 2.51 Å) and 6 Sc (3 at 2.88 and 3 at 2.96 Å) [icosahedron]", "Cu2": "6 Cu (3 at 2.47 and 3 at 2.48 Å), 3 Sc at 2.85 Å and 3 Pd at 2.87 Å [icosahedron]", "Cu3": "6 Cu at 2.41 to 2.50 Å, 1 Pd at 2.80 Å and 5 Sc (2 at 2.88, 2 at 2.99 and 1 at 3.14 Å) [icosahedron]", "Cu4": "6 Cu at 2.45 to 2.51 Å, 4 Sc (1 at 2.73, 2 at 2.75 and 1 at 2.93 Å) and 2 Pd at 2.93 Å [icosahedron]"}, "lowest_mixture_of_other_formulas": [{"formula": "Sc2Cu7", "space_group": "C2/m", "share_of_atoms": 0.75, "formation_energy_eV_per_atom": -0.219, "structure_is_from": "our own calculations"}, {"formula": "ScPd", "space_group": "Pm-3m", "share_of_atoms": 0.125, "formation_energy_eV_per_atom": -0.908, "structure_is_from": "the Materials Project"}, {"formula": "ScPdCu4", "space_group": "F-43m", "share_of_atoms": 0.125, "formation_energy_eV_per_atom": -0.35, "structure_is_from": "OQMD"}], "energy_above_that_mixture_meV_per_atom": 22}, "notes_on_the_results": {"notes": ["The relaxed crystal is itself among the listed phases, one from Alexandria.", "No lower state came from starting with parallel spins."]}, "run_times": {"relaxation_and_ground_state": ["The learned potential PET-MAD, first guess at the structure, which DFT may not use (12 atoms): 14 s on 4 vCPUs (AMD EPYC).", "r²SCAN single point, 5 runs (12 atoms): from 13 s (240 k-points, light settings) to 38 s (600 k-points) on 4 vCPUs (AMD EPYC), summing to 2.0 min.", "r²SCAN relaxation (12 atoms, 288 k-points, 5 steps): 15 s on 16 vCPUs (AMD EPYC).", "r²SCAN single point with band energies (12 atoms, 320 k-points, bands at 161 k-points): 20 s on 16 vCPUs (AMD EPYC).", "Together these used 18 vCPU-minutes."]}}